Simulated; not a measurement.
{"formula": "NaI", "space_group": "Fm-3m", "property": "the optical frequencies, with the atoms that move in each", "method": {"name": "lattice dynamics at Γ, starting from the crystal as relaxed in HSEsol", "program": "our DFT code", "run_in": "HSEsol", "as_run": ["Our DFT code calculated the vibrations at Γ by perturbation theory in HSEsol, for the relaxed crystal."], "in_general": "The harmonic frequencies at the zone centre of the primitive cell are calculated in the ground state's own method and magnetic order, for a metal or an insulator. They leave out the longitudinal shift, anharmonicity and the rest of the zone, so they can't show that a crystal is stable. Against 15 or more crystals' measurements, r²SCAN's and HSE06's highest frequency was typically 2 or 3% off, more if soft. Our DFT code gives the force constants, or VASP the forces on displaced atoms, from which our own scripts take them. The scripts impose the crystal's symmetry and the acoustic sum rule, and find the modes."}, "notes": ["Our DFT code calculated the vibrations at Γ by perturbation theory in HSEsol, for the relaxed crystal."], "structure": {"cell": {"a": 6.403}, "sites": [["Na", "4a", 0, 0, 0], ["I", "4b", 0.5, 0.5, 0.5]], "relaxed_in": "HSEsol", "starting_structure": "a measured one from the Crystallography Open Database"}, "values": {"lowest_optical_vibration_at_Γ_in_cm⁻¹": 117, "highest_vibration_at_Γ_without_the_longitudinal_shift_in_cm⁻¹": 117}, "notes_on_the_results": {"notes": ["Optical vibrations at Γ in cm⁻¹: 117 (×3). Its kinetic energy is 85% Na and 15% I. In a polar crystal these are the transverse frequencies.", "Each element's frequency in cm⁻¹, if one of its atoms moved in every primitive cell, all in step, with the other atoms held, as a root mean square over sites and directions: Na 108 and I 46. The root mean square of all the frequencies at Γ, with the three acoustic ones as zero, is 83 cm⁻¹."]}, "run_times": {"this_calculation": ["Our DFT code, HSEsol DFPT Γ-point phonons with their ground state (2 atoms, 5×5×5 k-mesh): 26 s on 16 vCPUs (AMD EPYC)."]}}